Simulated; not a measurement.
{"title": "Ligand exchange on a hydrogen-ended face, on Si(100)-(2×1), with one H on each dimer atom: Sb(OEt)₃ binds at Si–H and loses OEt as EtOH", "sort": "ligand exchange on a hydrogen-ended face", "process": "Steps of this sort occur in a precursor's half-cycle of atomic layer deposition. These molecules and this surface are one of many combinations that were calculated for comparison, and need not be a working process.", "equation": "Si–H* + Sb(OEt)₃ → Si–Sb(OEt)₂* + EtOH", "notation": "A star marks what is bound to the surface. OEt is ethoxo.", "surface": "Si(100)-(2×1), with one H on each dimer atom", "molecules": ["Sb(OEt)₃, triethoxoantimony", "EtOH, ethanol"], "series": [{"series": "on several surfaces: Sb(OEt)₃ binds at X–H and loses OEt as EtOH", "what_changes": "the surface", "here": "Si(100)-(2×1), with one H on each dimer atom"}, {"series": "on Si(100)-(2×1), with one H on each dimer atom: M(OEt)₃ binds at Si–H and loses OEt as EtOH", "what_changes": "the central atom M", "here": "Sb"}, {"series": "on Si(100)-(2×1), with one H on each dimer atom: SbL₃ binds at Si–H and loses L as HL", "what_changes": "the ligand L", "here": "OEt"}], "method": {"slab": "The slab was cut from the bulk crystal, with 7 atomic layers and an H-capped back. The lowest 2 layers and their H are held. The cell has r²SCAN+rVV10's own lattice constants. This is the flat monohydride, whereas a wafer that was last cleaned in HF is rougher and richer in H. For this record DFT relaxed all but the 32 held atoms of the slab's 80 (Si₅₆H₂₄), in a periodic cell of 10.87 by 10.87 Å at 90° (1.18 nm²) that is 30 Å high.", "dft": "Plane-wave PAW DFT in our DFT code, with a cutoff of 540 eV (around which the plane waves fade out), a 2×2 mesh of k-points shifted from Γ by 0.5 and 0.5 of a step, Gaussian smearing of 0.01 eV and a dipole correction. Each gas is one molecule in a box, at the same cutoff. Structures were converged on r²SCAN+rVV10's own forces, to 0.03 eV/Å unless a doubt says otherwise, by our optimiser, in which a learned potential only chooses the next point. Each energy is then a single point with a search for lower electronic states, magnetic ones included. The values in HSE06-D3(BJ), rev-vdW-DF2, RPBE and ωB97M-V are such single points on r²SCAN+rVV10's structures, and not those methods' own minima or saddles. RPBE has no dispersion term, so can put a state that dispersion binds, as it does a large adsorbed molecule, far too high.", "search": "Paths were searched with the potential PET-MAD (PET-MAD-S 1.6, learned from r²SCAN without spin), with D3(BJ) added. From 2 choices of reacting atoms it relaxed 286 poses with the bonds half made, tried to climb from 33 of them to saddles, and drove the bonds from 20 other starts, and found 48 paths, repeats included. A second learned potential made 179 further searches for saddles and relaxed 200 poses of the adsorbed gas. The path that is given began as the second potential's proposal. 6 of the lowest paths were then tried in DFT. The record gives one that runs downhill from the gas if there is one, and otherwise the lowest, preferring those without side reactions. Each saddle has a negative curvature in DFT, and was followed down on both sides. A lower path, or another reaction altogether, may exist. Any barrier between the gas and the path's start wasn't searched for in DFT.", "zero_point_terms": "They are harmonic, from the vibrations of 13 atoms at and around the reacting bonds, with all the others held. Each is for r²SCAN+rVV10's own states, and needn't suit a method whose value is between others. None is given for a value whose free molecule isn't wholly among those atoms.", "warnings": "The optimiser's points go through the program's interface for dynamics, which can warn of a trajectory's energy whenever the search jumps to an unrelated structure. A real change of electronic state at a given structure shows against its single point, and is then listed as a doubt."}, "known_errors": ["This sort of step hasn't been checked against measurements. Where 17 of our saddles' energies from the gas were set against experiments, mostly for small molecules on silicon and metals, r²SCAN+rVV10 was off by 0.38 eV on average (70% of their mean size), and too low in 16. On the same structures the error was 0.30 eV (55%) in rev-vdW-DF2, 0.28 eV (51%) in RPBE.", "In 97 random steps of this kind, searched with one potential, a second search with twice the tries found a path more than 0.1 eV lower, or one with no barrier, in 16, where barriers averaged 0.9 eV. Three slower ones hadn't ended, and neither search can find a mechanism that wasn't among its routes.", "On our structures, mostly of non-metals, VASP's single points repeated 133 of r²SCAN+rVV10's barriers to 0.008 eV on average (1% of their mean size), and 159 reaction energies to 0.012 eV (1%). A finer k-mesh moved such values by under 0.01 eV on average (under 1%), and by 0.17 eV at most.", "Energies are electronic ones, extrapolated to no smearing, with no zero-point, thermal or entropy terms and no spin–orbit coupling. They hold for this slab and coverage, and the slab's size wasn't varied for this case."], "doubts": ["Some of these results are doubtful; see the notes after them."], "reacting_bonds": {"site_and_mechanism": "at a SiH bonded to three Si, with that group's own hydrogen", "bonds_to_form": ["H79–O92", "Sb81–Si55"], "bonds_to_break": ["Si55–H79"], "bonds_free_to_break_or_stay": ["Sb81–O92"]}, "outcome": "One saddle was found on the path.", "values": [{"quantity": "barrier", "definition": "The energy of the saddle less that of the adsorbed complex. The path itself starts 0.05 eV above the latter, and no barrier between those two was calculated.", "eV": {"r²SCAN+rVV10": 0.91, "HSE06-D3(BJ)": 0.84, "rev-vdW-DF2": 0.8, "RPBE": 0.89, "ωB97M-V": 1.11}, "agreement": "The slab's 4 methods with dispersion span 0.31 eV, or 34% of r²SCAN+rVV10's value.", "zero_point_term_to_add_eV": {"r²SCAN+rVV10": -0.03}}, {"quantity": "saddle's energy from the gas", "definition": "The energy of the saddle less that of the reactants apart. It's negative where the saddle lies below the gas's level.", "eV": {"r²SCAN+rVV10": 0.32, "HSE06-D3(BJ)": 0.02, "rev-vdW-DF2": 0.26, "RPBE": 1.43, "ωB97M-V": 0.39}, "agreement": "The slab's 4 methods with dispersion agree on the sign, and span 0.37 eV, or 116% of r²SCAN+rVV10's value. RPBE, without dispersion, has the same sign as r²SCAN+rVV10."}, {"quantity": "reverse barrier", "definition": "The energy of the saddle less that of the path's end.", "eV": {"r²SCAN+rVV10": 0.19, "HSE06-D3(BJ)": 0.18, "rev-vdW-DF2": 0.17, "RPBE": 0.22, "ωB97M-V": 0.19}, "agreement": "The slab's 4 methods with dispersion span 0.02 eV, or 11% of r²SCAN+rVV10's value.", "zero_point_term_to_add_eV": {"r²SCAN+rVV10": -0.13}}, {"quantity": "largest rise", "definition": "Each method's own largest rise from one state to a later one, between the reactants and the products, among the states that it calculated. In r²SCAN+rVV10 it's from the adsorbed complex to the saddle.", "eV": {"r²SCAN+rVV10": 0.91, "HSE06-D3(BJ)": 0.84, "rev-vdW-DF2": 0.8, "RPBE": 1.43, "ωB97M-V": 1.11}, "agreement": "The slab's 4 methods with dispersion span 0.31 eV, or 34% of r²SCAN+rVV10's value.", "zero_point_term_to_add_eV": {"r²SCAN+rVV10": -0.03}}, {"quantity": "adsorption energy", "definition": "The energy of the adsorbed complex less that of the reactants apart. It's negative where the gas binds, before it reacts. Only places near the reacting sites were searched.", "eV": {"r²SCAN+rVV10": -0.59, "HSE06-D3(BJ)": -0.82, "rev-vdW-DF2": -0.54, "RPBE": 0.54, "ωB97M-V": -0.73}, "agreement": "The slab's 4 methods with dispersion agree on the sign, and span 0.28 eV, or 47% of r²SCAN+rVV10's value. RPBE, without dispersion, has the opposite sign to r²SCAN+rVV10."}, {"quantity": "reaction energy", "definition": "The energy of the products apart less that of the reactants apart. It's negative where the step releases energy. The surface after was relaxed from this path's end, and may not be in its lowest form.", "eV": {"r²SCAN+rVV10": -0.28, "HSE06-D3(BJ)": -0.64, "rev-vdW-DF2": -0.33, "RPBE": 0.11, "ωB97M-V": -0.34}, "agreement": "The slab's 4 methods with dispersion agree on the sign, and span 0.36 eV, or 129% of r²SCAN+rVV10's value. RPBE, without dispersion, has the opposite sign to r²SCAN+rVV10."}, {"quantity": "reaction energy before anything leaves", "definition": "The energy of the path's end less that of the reactants apart.", "eV": {"r²SCAN+rVV10": 0.13, "HSE06-D3(BJ)": -0.17, "rev-vdW-DF2": 0.09, "RPBE": 1.21, "ωB97M-V": 0.2}, "agreement": "The slab's 4 methods with dispersion disagree on the sign, and span 0.37 eV, or 285% of r²SCAN+rVV10's value. RPBE, without dispersion, has the same sign as r²SCAN+rVV10."}, {"quantity": "desorption energy of what leaves", "definition": "The energy of the products apart less that of the path's end. It includes the surface's relaxation afterwards, and no barrier to it was searched for.", "eV": {"r²SCAN+rVV10": -0.42, "HSE06-D3(BJ)": -0.47, "rev-vdW-DF2": -0.42, "RPBE": -1.1, "ωB97M-V": -0.53}, "agreement": "The slab's 4 methods with dispersion agree on the sign, and span 0.11 eV, or 26% of r²SCAN+rVV10's value. RPBE, without dispersion, has the same sign as r²SCAN+rVV10."}], "rate_constants": {"about": "log₁₀ of rates in s⁻¹ over one saddle at one site, by harmonic transition-state theory. Each takes its method's energies, and r²SCAN+rVV10's quantum vibrations of the atoms that the zero-point terms cover, with those under 50 cm⁻¹ raised to that. The spread is that of the methods with dispersion. It isn't the whole error, since tunnelling, other paths, anharmonic motion and the other atoms' entropy are left out. None is given where a barrier is too low for the theory, or from a molecule that the method binds by under 3kT. They haven't been checked against measurements, and aren't rates of growth or etching.", "tables": [{"of": "From the adsorbed complex over the saddle. The molecule can desorb instead, so this doesn't rank gases by how readily they react.", "rates": [{"celsius": 100, "log10_per_second": {"r²SCAN+rVV10": 0.6, "HSE06-D3(BJ)": 1.6, "rev-vdW-DF2": 2.1, "RPBE": null, "ωB97M-V": -2.1}, "spread_in_decades": 4.2}, {"celsius": 200, "log10_per_second": {"r²SCAN+rVV10": 3.2, "HSE06-D3(BJ)": 4.0, "rev-vdW-DF2": 4.3, "RPBE": null, "ωB97M-V": 1.1}, "spread_in_decades": 3.2}, {"celsius": 300, "log10_per_second": {"r²SCAN+rVV10": 4.8, "HSE06-D3(BJ)": 5.5, "rev-vdW-DF2": 5.8, "RPBE": null, "ωB97M-V": 3.1}, "spread_in_decades": 2.7}, {"celsius": 400, "log10_per_second": {"r²SCAN+rVV10": 6.0, "HSE06-D3(BJ)": 6.6, "rev-vdW-DF2": 6.8, "RPBE": null, "ωB97M-V": 4.5}, "spread_in_decades": 2.3}]}]}, "notes": ["A separate search over sites and conformers found no product of this equation alone that lies more than 0.05 eV below this path's.", "HSE06-D3(BJ)'s values are less sure, since the program warned of the saddle (dispersion reference change)."], "states": {"about": "All of these are r²SCAN+rVV10's, unless a key names another method. An atom's number is its place in the cell, and a bonded neighbour is any atom within about 1.3 times the sum of the covalent radii, which at a saddle can be a mere contact. Energies count from the surface before the step, with any arriving gas far away. An imaginary wavenumber is from DFT's curvature along a direction that the optimiser's model gave, so its size is a lower limit. Stiff vibrations are the harmonic ones above 1300 cm⁻¹, of the atoms around the reacting bonds alone. Bader's charges are left out where their basins were doubtful, and on a slab with covalent bonds between like atoms, where their signs can mislead. Löwdin's are on another scale, and are too positive by the electrons that their orbitals miss, as their mean shows. A slab's gap and edges are those of the whole thin slab at its k-points, surface states and underside included, so they aren't the material's own. Those points omit Γ, so they can overstate even the slab's gap, and serve only to compare states. Where a molecule has no bound empty level, its LUMO is a state of its box. The dipole is the whole cell's, and is positive where its positive end is on top.", "in_order": [{"state": "the surface before the step", "is": "a minimum", "lengths_Å": {"Si55–H79": 1.49}, "stiff_vibrations_per_cm": [2154, 2161], "bonded_neighbours_Å": {"Si55": "H79 1.49, Si42 2.36, Si47 2.36, Si54 2.41", "H79": "Si55 1.49"}, "loewdin_charges_e": {"Si55": 0.15, "H79": -0.04, "mean of all atoms": 0.04}, "gap_eV": {"r²SCAN+rVV10": 1.69, "HSE06-D3(BJ)": 2.12}, "band_edges_from_the_vacuum_eV": {"r²SCAN+rVV10": {"highest_filled": -5.24, "lowest_empty": -3.56}, "HSE06-D3(BJ)": {"highest_filled": -5.49, "lowest_empty": -3.37}}, "dipole_e_Å": 0.04}, {"state": "the arriving gas", "is": "a molecule of SbC₆H₁₅O₃", "lengths_Å": {"Sb81–O92": 1.94}, "stiff_vibrations_per_cm": [1385, 1493, 3006, 3047], "bonded_neighbours_Å": {"Sb81": "O92 1.94, O84 1.96, O100 1.97", "O92": "C91 1.43, Sb81 1.94"}, "loewdin_charges_e": {"Sb81": 1.43, "O92": -0.61, "mean of all atoms": 0.04}, "homo_lumo_gap_eV": {"r²SCAN+rVV10": 5.15, "HSE06-D3(BJ)": 6.0}}, {"state": "the adsorbed complex", "is": "a minimum off the path, the lowest that was found with the gas whole, which may lie at another site", "energy_eV": -0.59, "lengths_Å": {"Sb81–O92": 1.96, "Sb81–H76": 2.83, "Sb81–H79": 2.85}, "stiff_vibrations_per_cm": [1376, 1508, 2130, 2157, 2996, 3039], "bonded_neighbours_Å": {"H76": "Si52 1.49", "H79": "Si55 1.50", "Sb81": "O84 1.95, O92 1.96, O100 1.97", "O92": "C91 1.43, Sb81 1.96"}, "loewdin_charges_e": {"H76": -0.07, "H79": -0.07, "Sb81": 1.41, "O92": -0.61, "mean of all atoms": 0.04}, "gap_eV": {"r²SCAN+rVV10": 1.68, "HSE06-D3(BJ)": 2.11}, "dipole_e_Å": -0.04}, {"state": "the path's start", "is": "a minimum", "energy_eV": -0.54, "lengths_Å": {"H79–O92": 2.57, "Sb81–Si55": 3.99, "Si55–H79": 1.49, "Sb81–O92": 1.97}}, {"state": "the saddle", "is": "a saddle", "energy_eV": 0.32, "lengths_Å": {"H79–O92": 1.11, "Sb81–Si55": 3.66, "Si55–H79": 1.96, "Sb81–O92": 2.12}, "angles_deg": {"Si55–H79–O92": 161, "Sb81–O92–H79": 98, "H79–Si55–Sb81": 41, "O92–Sb81–Si55": 56}, "imaginary_wavenumber_per_cm": 132, "stiff_vibrations_per_cm": [1392, 1482, 1537, 2127, 3023, 3084], "bonded_neighbours_Å": {"Si55": "Si47 2.36, Si42 2.38, Si54 2.42", "H79": "O92 1.11", "Sb81": "O84 1.94, O100 1.94, O92 2.12", "O92": "H79 1.11, C91 1.45, Sb81 2.12"}, "loewdin_charges_e": {"Si55": -0.25, "H79": 0.25, "Sb81": 1.42, "O92": -0.49, "mean of all atoms": 0.04}, "gap_eV": {"r²SCAN+rVV10": 1.66, "HSE06-D3(BJ)": 2.09}, "dipole_e_Å": 0.47}, {"state": "the path's end", "is": "a minimum", "energy_eV": 0.13, "lengths_Å": {"H79–O92": 0.97, "Sb81–Si55": 2.88, "Si55–H79": 2.75, "Sb81–O92": 2.36}, "stiff_vibrations_per_cm": [1358, 1401, 1492, 2143, 3041, 3132, 3658], "bonded_neighbours_Å": {"Si55": "Si42 2.37, Si47 2.37, Si54 2.43, Sb81 2.88", "H79": "O92 0.97", "Sb81": "O84 1.95, O100 2.00, O92 2.36, Si55 2.88", "O92": "H79 0.97, C91 1.46, Sb81 2.36"}, "loewdin_charges_e": {"Si55": -0.19, "H79": 0.4, "Sb81": 1.2, "O92": -0.49, "mean of all atoms": 0.04}, "gap_eV": {"r²SCAN+rVV10": 1.59, "HSE06-D3(BJ)": 2.0}, "dipole_e_Å": 0.26}, {"state": "the surface after the step", "is": "a minimum", "lengths_Å": {"Sb81–Si55": 2.62}, "stiff_vibrations_per_cm": [2170], "bonded_neighbours_Å": {"Si55": "Si42 2.35, Si47 2.36, Si54 2.41, Sb81 2.62", "Sb81": "O84 1.97, O100 1.98, Si55 2.62"}, "loewdin_charges_e": {"Si55": -0.04, "Sb81": 1.02, "mean of all atoms": 0.04}, "gap_eV": {"r²SCAN+rVV10": 1.69, "HSE06-D3(BJ)": 2.12}, "band_edges_from_the_vacuum_eV": {"r²SCAN+rVV10": {"highest_filled": -5.06, "lowest_empty": -3.37}, "HSE06-D3(BJ)": {"highest_filled": -5.33, "lowest_empty": -3.21}}, "dipole_e_Å": 0.16}, {"state": "the leaving gas", "is": "a molecule of C₂H₆O", "lengths_Å": {"H79–O92": 0.96}, "stiff_vibrations_per_cm": [1436, 1519, 2965, 2995, 3830], "bonded_neighbours_Å": {"H79": "O92 0.96", "O92": "H79 0.96, C91 1.43"}, "loewdin_charges_e": {"H79": 0.42, "O92": -0.56, "mean of all atoms": 0.04}, "homo_lumo_gap_eV": {"r²SCAN+rVV10": 6.34, "HSE06-D3(BJ)": 6.96}}]}, "structures": {"about": "Positions in Å of the reacting groups and the atoms that hold them, with the vacuum along +z. The slab is periodic in its plane, so two bonded atoms may be printed a cell apart. The minima and saddles are r²SCAN+rVV10's.", "the path's start": "Si42 6.87 9.44 13.75; Si47 9.60 12.16 13.71; Si54 10.38 8.65 14.93; Si55 8.69 10.36 14.93; H79 8.38 10.77 16.33; Sb81 5.68 11.11 17.43; C82 7.24 7.60 19.15; C83 7.40 8.92 18.42; O84 6.27 9.74 18.70; H85 7.12 7.77 20.22; H86 6.35 7.08 18.79; H87 8.11 6.96 18.98; H88 8.32 9.43 18.74; H89 7.51 8.73 17.34; C90 8.14 14.11 19.11; C91 7.54 12.72 19.09; O92 7.08 12.45 17.77; H93 8.54 14.34 20.10; H94 7.38 14.86 18.86; H95 8.94 14.19 18.37; H96 8.30 11.98 19.37; H97 6.73 12.64 19.81; C98 4.09 14.07 19.13; C99 3.52 12.79 18.56; O100 4.40 11.69 18.79; H101 5.03 14.34 18.63; H102 4.29 13.96 20.20; H103 3.38 14.90 19.00; H104 2.57 12.54 19.04; H105 3.31 12.92 17.49", "the saddle": "Si42 6.92 9.47 13.75; Si47 9.56 12.11 13.72; Si54 10.32 8.71 14.97; Si55 8.62 10.44 15.10; H79 8.07 11.52 16.64; Sb81 5.68 10.95 17.21; C82 7.23 7.55 19.10; C83 7.45 8.82 18.33; O84 6.34 9.70 18.55; H85 7.08 7.76 20.16; H86 6.35 7.02 18.72; H87 8.09 6.89 19.00; H88 8.37 9.33 18.66; H89 7.58 8.60 17.26; C90 8.33 13.95 18.64; C91 8.08 12.46 18.59; O92 7.45 12.12 17.33; H93 8.82 14.21 19.58; H94 7.39 14.50 18.57; H95 8.97 14.26 17.81; H96 9.01 11.88 18.65; H97 7.42 12.13 19.39; C98 4.07 14.17 19.09; C99 3.75 12.81 18.51; O100 4.88 11.95 18.67; H101 4.87 14.65 18.53; H102 4.37 14.08 20.13; H103 3.19 14.82 19.04; H104 2.90 12.36 19.04; H105 3.46 12.91 17.46", "the path's end": "Si42 6.91 9.45 13.71; Si47 9.56 12.12 13.73; Si54 10.34 8.70 14.95; Si55 8.61 10.40 15.06; H79 9.05 12.48 16.80; Sb81 6.61 11.04 17.04; C82 8.07 7.55 19.04; C83 8.17 8.64 17.99; O84 7.18 9.63 18.26; H85 8.18 7.97 20.04; H86 7.10 7.06 18.97; H87 8.85 6.81 18.87; H88 9.17 9.11 18.01; H89 8.05 8.21 16.99; C90 8.95 14.61 18.68; C91 8.81 13.11 18.70; O92 8.32 12.63 17.42; H93 9.31 14.96 19.65; H94 7.99 15.08 18.48; H95 9.66 14.94 17.92; H96 9.76 12.61 18.91; H97 8.06 12.79 19.42; C98 4.82 14.00 19.23; C99 4.77 12.54 18.81; O100 6.08 12.02 18.69; H101 5.34 14.60 18.47; H102 5.36 14.10 20.17; H103 3.82 14.41 19.36; H104 4.22 11.96 19.55; H105 4.21 12.45 17.86"}, "notes_on_the_results": {"doubts": ["The products apart lie below the path's end, so the surface or the molecule has rearranged, and the desorption energy is no plain binding energy."]}, "run_times": ["search for the step's paths with the learned potential PET-MAD and D3(BJ) (105 atoms): 2,992 s on 16 vCPUs (Intel Xeon).", "first guesses at the step's saddles with the learned potential PET-MAD and D3(BJ) (105 atoms): 365 s on 16 vCPUs (AMD EPYC).", "searches for saddles and their ends with a learned potential, and not DFT, 3 runs (105 atoms): 38 to 155 s each on one shared H100.", "turning groups about their bonds, with no energies: 3 s on 4 vCPUs (AMD EPYC).", "relaxations with a learned potential, and not DFT, 2 runs (96 to 105 atoms): 36 to 55 s each on one shared H100.", "checks of the proposed structures with the learned potential PET-MAD and D3(BJ), 2 runs (105 atoms): 53 to 173 s each on 8 vCPUs (AMD EPYC).", "r²SCAN+rVV10 relaxation in our DFT code, with the learned potential PET-MAD choosing the steps, 10 runs (80 to 105 atoms): 55 to 243 s each on 16 vCPUs (AMD EPYC, Intel Xeon).", "r²SCAN+rVV10 single point in our DFT code, with a search for lower electronic states, 13 runs (80 to 105 atoms): 63 to 249 s each on 16 vCPUs (AMD EPYC, AMD EPYC 9755, Intel Xeon, Intel Xeon 6975P-C).", "r²SCAN+rVV10 relaxation of a molecule in our DFT code, with the learned potential PET-MAD choosing the steps (25 atoms): 63 s on 16 vCPUs (Intel Xeon).", "r²SCAN+rVV10 single point of a molecule in our DFT code, with a search for lower electronic states (25 atoms): 55 s on 16 vCPUs (Intel Xeon Platinum 8488C).", "r²SCAN+rVV10 search for saddles and their ends in our DFT code, with the learned potential PET-MAD choosing the steps (105 atoms): 3,306 s on 16 vCPUs (Intel Xeon).", "search for the lowest product with the learned potential PET-MAD and D3(BJ) (105 atoms): 531 s on 16 vCPUs (AMD EPYC).", "r²SCAN+rVV10 relaxation of a molecule in our DFT code, with the learned potential PET-MAD choosing the steps, 2 runs (9 atoms): 21 to 38 s each on 8 vCPUs (AMD EPYC).", "r²SCAN+rVV10 single point of a molecule in our DFT code, with a search for lower electronic states, 2 runs (9 atoms): 22 to 26 s each on 8 vCPUs (AMD EPYC).", "rev-vdW-DF2 single point of a molecule in our DFT code, with a search for lower electronic states (25 atoms): 34 s on 16 vCPUs (Intel Xeon).", "RPBE single point of a molecule in our DFT code, with a search for lower electronic states (25 atoms): 28 s on 16 vCPUs (Intel Xeon).", "HSE06-D3(BJ) single point of a molecule in our DFT code, with a search for lower electronic states (25 atoms): 14 s on one H100.", "ωB97M-V single point of a molecule in our DFT code, with a search for lower electronic states (25 atoms): 19 s on one H100.", "rev-vdW-DF2 single point of a molecule in our DFT code, with a search for lower electronic states (9 atoms): 19 s on 8 vCPUs (AMD EPYC 9755).", "RPBE single point of a molecule in our DFT code, with a search for lower electronic states (9 atoms): 9 s on 8 vCPUs (AMD EPYC 9755).", "HSE06-D3(BJ) single point of a molecule in our DFT code, with a search for lower electronic states (9 atoms): 43 s on 8 vCPUs (Intel Xeon).", "ωB97M-V single point of a molecule in our DFT code, with a search for lower electronic states (9 atoms): 75 s on 8 vCPUs (AMD EPYC 9755).", "rev-vdW-DF2 single point in our DFT code, with a search for lower electronic states (80 atoms): 54 s on 16 vCPUs (AMD EPYC).", "RPBE single point in our DFT code, with a search for lower electronic states (80 atoms): 43 s on 16 vCPUs (AMD EPYC).", "HSE06-D3(BJ) single point in our DFT code, with a search for lower electronic states (80 atoms): 15 s on one H200.", "ωB97M-V single point in our DFT code, with a search for lower electronic states (80 atoms): 39 s on one H200.", "rev-vdW-DF2 single points on 4 structures in our DFT code, with a search for lower electronic states (105 atoms): 309 s on 16 vCPUs (Intel Xeon).", "RPBE single points on 4 structures in our DFT code, with a search for lower electronic states (105 atoms): 447 s on 16 vCPUs (Intel Xeon).", "HSE06-D3(BJ) single points on 4 structures in our DFT code, with a search for lower electronic states (105 atoms): 1,931 s on 16 vCPUs (Intel Xeon).", "ωB97M-V single points on 4 structures in our DFT code, with a search for lower electronic states (105 atoms): 5,011 s on 16 vCPUs (AMD EPYC).", "r²SCAN+rVV10 force constants by finite differences in our DFT code, 6 runs (25 to 105 atoms): 237 to 1,439 s each on 16 vCPUs (AMD EPYC, AMD EPYC 9755, Intel Xeon).", "r²SCAN+rVV10 force constants by finite differences in our DFT code (9 atoms): 202 s on 8 vCPUs (Intel Xeon)."]}